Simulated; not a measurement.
{"formula": "Li4Fe3AlO8", "space_group": "R-3m", "property": "magnetic ground state among collinear orders", "method": {"name": "r²SCAN+U (U = 2.5 eV on Fe)", "program": "dft", "known_error": "On oxides and halides with a U in our tests, it told rightly whether a magnet has a net moment or is an antiferromagnet in 158 of 184, missed measured ordered moments by 0.3 μB on average, and gave an order to 10 of 11 that really have none. Its competing phases and elements may have used any of our builds. Put on one zero, their energies agreed within 0.13 meV per atom in nine of ten, but about one magnetic run in fifty ended in another state."}, "notes": ["The moments are spins alone, and a site's is that within a sphere whose radius is about 0.4 of its atom's shortest bond.", "A label such as O1 counts that element's sites, in the structure's order.", "In our tests on oxides, the gap in r²SCAN with a U missed measured ones by 0.5 eV on average, and was about as often too wide as too narrow."], "caution": "Some of these results are doubtful; see the notes after them.", "structure": {"cell": {"a": 5.842, "c": 14.414}, "sites": [["Li", "3a", 0, 0, 0], ["Li", "9e", 0.5, 0, 0], ["Fe", "9d", 0.5, 0, 0.5], ["Al", "3b", 0, 0, 0.5], ["O", "6c", 0, 0, 0.2442], ["O", "18h", 0.1598, 0.8402, 0.5746]], "relaxed_in": "r²SCAN+U (U = 2.5 eV on Fe)", "starting_structure": "a calculated one, made by putting other elements into a structure from the Materials Project or the Crystallography Open Database and relaxing it with the learned potential PET-OMat"}, "values": {"magnetic_order": "antiferromagnetic", "kind_of_order_is_decided_in_this_method": true, "net_moment_μB_per_formula_unit": 0.0, "site_moments_μB": {"Fe": [3.99, -3.99], "O1": [0.33, -0.33], "O2": [0.21, -0.21]}, "list_of_orders": [{"order": "the ground state's order (spins opposed in none of the Fe–Fe pairs at 2.92 Å, none at 5.06 Å and all at 5.09 Å)", "energy_meV_per_magnetic_atom": -2.6}, {"order": "parallel spins", "energy_meV_per_magnetic_atom": 0}, {"order": "spins opposed in 1/3 of the Fe–Fe pairs at 2.92 Å, 2/3 at 5.06 Å and 1/3 at 5.09 Å", "energy_meV_per_magnetic_atom": 0.6}, {"order": "spins opposed in 2/3 of the Fe–Fe pairs at 2.92 Å, 1/3 at 5.06 Å and 1/3 at 5.09 Å", "energy_meV_per_magnetic_atom": 9.6}]}, "ground_state": {"method": "r²SCAN+U", "program": "dft", "energy_above_hull_meV_per_atom": 34}, "notes_on_the_results": {"notes": ["By their coarse meshes of k-points, the list's energies can be several meV off.", "Spins are parallel out to 5.06 Å, and opposed in all of the Fe–Fe pairs at 5.09 Å and in none at 5.84 Å. The spins form alternating (001) layers, 4.8 Å apart.", "This is the lowest state found from eight collinear starts. The list's distances and energies, per Fe, are from rougher runs with fewer k-points, on the structure relaxed from parallel spins. With the full k-points, and relaxed only where that promised a gain, this state lies 2.6 meV per Fe below parallel spins. Relaxing this order promised next to no gain, so its structure is the one to which the parallel start relaxed. The list leaves out further states, from +10.4 up."]}}